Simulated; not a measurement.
{"formula": "NiCu", "space_group": "I4_1/amd", "property": "magnetic ground state among collinear orders", "method": {"name": "r²SCAN", "program": "dft", "known_error": "On metals of V to Ni other than oxides and halides in our tests, it told rightly whether a magnet has a net moment or is an antiferromagnet in 82 of 96, made strong magnets' net moments 14% too large on average, and gave moments to 13 of 22 that have no magnetic order. Its competing phases and elements may have used one too. Put on one zero, their energies agreed within 0.13 meV per atom in nine of ten, but about one magnetic run in fifty ended in another state."}, "notes": ["The moments are spins alone, and a site's is that within a sphere whose radius is about 0.4 of its atom's shortest bond.", "Moments that are too large can reverse the polarisation's sign, as they do in iron.", "In our tests r²SCAN made most magnetic metals' net moments too large, a few by over half. A weak moment can be several times too large, and even a large one may not be real."], "caution": "Some of these results are doubtful; see the notes after them.", "structure": {"origin_choice": 2, "cell": {"a": 3.544, "c": 6.956}, "sites": [["Ni", "4a", 0, 0.75, 0.125], ["Cu", "4b", 0, 0.25, 0.375]], "relaxed_in": "r²SCAN", "starting_structure": "a calculated one from the Alexandria database"}, "values": {"magnetic_order": "ferromagnetic", "kind_of_order_is_decided_in_this_method": false, "net_moment_μB_per_formula_unit": 0.5, "magnetisation_T": 0.26, "site_moments_μB": {"Ni": 0.53}, "spin_polarisation_at_fermi_level_percent": -69, "list_of_orders": [{"order": "parallel spins", "energy_meV_per_magnetic_atom": 0}, {"order": "spins opposed in 1/4 of the Ni–Ni pairs at 2.48 Å and 3/4 at 4.33 Å", "energy_meV_per_magnetic_atom": 6.1}, {"order": "spins opposed in half of the Ni–Ni pairs at 2.48 Å and half at 4.33 Å (0.3 μB on Ni)", "energy_meV_per_magnetic_atom": 14.1}, {"order": "spins opposed in 1/4 of the Ni–Ni pairs at 2.48 Å and half at 4.33 Å (0.3 μB on Ni)", "energy_meV_per_magnetic_atom": 14.5}]}, "ground_state": {"method": "r²SCAN", "program": "dft", "energy_above_hull_meV_per_atom": 62}, "notes_on_the_results": {"notes": ["By their coarse meshes of k-points, the list's energies can be several meV off.", "The polarisation is averaged over about 0.1 eV, and is negative since it favours the minority spin.", "Another structure of this formula, one from the Materials Project in space group R-3m, lies 23 meV per atom below the crystal.", "The magnetic order is undecided, since the lowest states are too close to rank with confidence. One of them has opposed spins and no net moment, and the values are for another.", "This is the lowest state found from ten collinear starts. The list's distances and energies, per Ni, are from rougher runs with fewer k-points, on the structure relaxed from parallel spins. With the two compared states relaxed and with the full k-points, the best other state lies 3.4 meV per Ni higher. The list leaves out the state without moments, which lies at +17.5."]}}